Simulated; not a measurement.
{"reaction": "In(OtBu)3 → In(OH)(OtBu)2 + Me2C=CH2", "what": "Loss of an alkene from OtBu in tris(tert-butoxo)indium, in the gas", "ligands": {"OtBu": "tert-butoxo", "OH": "hydroxo"}, "about": "Each species is calculated as one uncharged molecule in vacuum, in its lowest form found, whatever its form in a real solid, liquid or vapour. Molecules are chosen to fill series, and some have never been made.", "series": ["Loss of an alkene from OtBu in M(OtBu)3, in the gas", "Loss of an alkene from X in InX3, in the gas", "Loss of an alkene from OtBu in In(OtBu)Z2, in the gas"], "method": {"program": "The DFT code, in Gaussian basis sets, with all electrons and scalar relativity (X2C).", "structures": "Shapes, conformers and spins were searched with the learned potential OrbMol-v2. The lowest few of each spin were then relaxed in PBE0-D3(BJ), which also gave the harmonic vibrations. That used x2c-TZVPPall on C and H, and the energies' basis on other atoms.", "energies": "Single points on those structures, each with a search for lower electronic states, in x2c-TZVPPall (quadruple zeta from K on) with added diffuse functions, and with no counterpoise correction. Open shells are unrestricted, and so is a singlet where that lowers it. Each species has the spin that is lowest in ωB97M-V, which is the main method. ωB97M(2) is a double hybrid.", "CCSD(T)": "On restricted Hartree–Fock orbitals, in x2c-TZVPPall, plus MP2's change on going to x2c-QZVPPall with added diffuse functions. Hf to Hg instead have cc-pwCVTZ-PP and cc-pwCVQZ-PP, with core potentials. The valence is correlated, with any shells just under it, and the rest is frozen. It isn't extrapolated to a complete basis.", "thermal_terms": "An ideal gas at 1 bar, of rigid rotors with PBE0-D3(BJ)'s unscaled harmonic vibrations. The entropy of modes under about 100 cm⁻¹ is damped by Grimme's formula. Only one conformer counts, so entropies and free energies of floppy molecules are rough. All the methods share these terms, and the spin–orbit shift.", "charges_and_bond_orders": "Intrinsic charges and spin populations come from the DFT code's own form of intrinsic atomic orbitals, and bond orders are Wiberg–Mayer indices in similar orbitals.", "spin_orbit_coupling": "Its shift is that of self-consistent two-component PBE0, in a triple-zeta basis with spin–orbit core potentials on heavy atoms. A light degenerate radical has its first-order lowering instead, and a free F, Cl or Br atom has its hydride's shift plus that lowering (an atom's from the DFT code's built-in PBE atom)."}, "check_against_measurements": "This kind of step is unchecked, as the check had no such case. On 16 measured enthalpies of reductive elimination (of H2, CH4, SiH4 or a halogen, mostly from groups 13 and 14), ωB97M-V is off by a mean of 11 kJ/mol (3.7%), and passes the marks that were set beforehand.", "check_of_the_search": "Of 139 random reactions that were searched again, with 2.5 times the effort and other random starts, 0 of 263 species and 2 of 32 saddles came out over 4 kJ/mol lower. The largest fall in a barrier was 41 kJ/mol (13%). The reaction enthalpies moved by a mean of 0.1 kJ/mol (0.04%). That leaves out 1 whose repeat hadn't ended.", "products_less_reactants": {"enthalpy_at_298_K_kJ_per_mol": {"ωB97M-V": 67.1, "PBE0-D3(BJ)": 70.2, "r²SCAN-D4": 69.5, "ωB97M(2)": 70.0, "CCSD(T)": 66.8}, "agreement": "The 5 values agree on its sign. They span 3 kJ/mol, or 5% of ωB97M-V's.", "its_parts_kJ_per_mol": {"ωB97M-V electronic energy": 76.2, "spin–orbit shift": 0.0, "PBE0-D3(BJ) zero-point energy": -11.0, "heating to 298 K": 2.0}, "PBE0-D3(BJ)_entropy_at_298_K_J_per_mol_K": 201, "ωB97M-V_Gibbs_energy_at_1_bar_kJ_per_mol": {"298 K": 7, "500 K": -36, "700 K": -79}, "D3(BJ)_dispersion's_part_of_PBE0's_value_kJ_per_mol": 17.3}, "barrier": {"path": "One step, in the reactant's spin, in which a hydrogen moves from the alkyl group's second carbon to the ligand's donor atom, whose bond to that group breaks. No other mechanism was searched, and one may be faster.", "search": "It's the lowest found in 48 tries with the learned potential OrbMol-v2, refined in PBE0-D3(BJ). It was followed downhill to both sides in PBE0-D3(BJ) too.", "check_against_measurements": "This kind of step is unchecked, as the check had no such case. A check on 9 measured activation energies (of β-hydride elimination from alkyls of B, Al and Ga, and of the decay of SiH4, Si2H6 and GeH4) missed its marks, as only 5 gave a saddle in PBE0. With ωB97M-V added for such saddles, 9 of the same cases give one, and ωB97M-V is off by a mean of 10 kJ/mol (6.3%), and most on Si2H6, whose saddle lies under its products. Its changes between like molecules are 83% off, and too few are clear for a verdict.", "from_the_separate_reactants_to_the_saddle_without_tunnelling": {"enthalpy_at_298_K_kJ_per_mol": {"ωB97M-V": 248.6, "PBE0-D3(BJ)": 237.7, "r²SCAN-D4": 222.4, "ωB97M(2)": 247.2, "CCSD(T)": 250.5}, "agreement": "The 5 values agree on its sign. They span 28 kJ/mol, or 11% of ωB97M-V's.", "its_parts_kJ_per_mol": {"ωB97M-V electronic energy": 268.7, "spin–orbit shift": 0.0, "PBE0-D3(BJ) zero-point energy": -21.4, "heating to 298 K": 1.3}, "PBE0-D3(BJ)_entropy_at_298_K_J_per_mol_K": 28, "ωB97M-V_Gibbs_energy_at_1_bar_kJ_per_mol": {"298 K": 240, "500 K": 235, "700 K": 229}, "D3(BJ)_dispersion's_part_of_PBE0's_value_kJ_per_mol": 2.6}, "saddle_in_PBE0-D3(BJ)": {"imaginary_wavenumber_cm⁻¹": 1760, "breaking": [{"bond": "C–H", "length_Å": 1.354, "order": 0.43}, {"bond": "O–C", "length_Å": 1.973, "order": 0.39}], "forming": [{"bond": "O–H", "length_Å": 1.262, "order": 0.37}], "moving_hydrogen's_intrinsic_charge_e": 0.33, "centre's_intrinsic_charge_e": 1.24, "atoms_Å": "In 0.000 0.000 0.000; C 0.589 1.835 -2.772; C 1.639 1.858 -1.668; C 3.033 1.979 -2.270; C 1.375 3.018 -0.716; O 1.628 0.632 -0.957; H -0.416 1.752 -2.346; H 0.760 0.983 -3.433; H 0.617 2.748 -3.371; H 3.783 1.971 -1.478; H 3.137 2.904 -2.841; H 3.227 1.134 -2.933; H 1.437 3.981 -1.228; H 0.372 2.940 -0.284; H 2.106 3.010 0.095; C -2.603 0.130 2.691; C -3.297 0.605 1.459; C -3.568 1.987 1.289; C -4.085 -0.407 0.702; O -1.774 0.822 0.223; H -3.367 -0.066 3.452; H -1.931 0.893 3.083; H -2.049 -0.792 2.520; H -2.462 1.837 0.522; H -3.345 2.652 2.115; H -4.408 2.265 0.662; H -5.003 -0.610 1.266; H -3.541 -1.344 0.591; H -4.367 -0.030 -0.279; C 1.759 -2.883 -0.405; C 1.362 -2.477 1.010; C 2.480 -1.663 1.653; C 1.063 -3.713 1.848; O 0.164 -1.721 0.985; H 2.648 -3.516 -0.405; H 0.943 -3.435 -0.876; H 1.983 -1.997 -1.007; H 2.704 -0.779 1.048; H 3.400 -2.245 1.740; H 2.180 -1.342 2.652; H 1.939 -4.361 1.925; H 0.759 -3.418 2.854; H 0.247 -4.281 1.397"}}, "rates": {"method": "Transition-state theory for this one path, with no tunnelling or recrossing. It's capped where the step or its reverse would outrun the collisions of hard spheres 5 Å across. It's the forward rate alone, in the high-pressure limit, so a small molecule at a reactor's pressure can be far slower, and a surface far faster. The rates aren't checked against measurements, and an error of 10 kJ/mol changes one 8-fold at 300 °C. The methods share their entropies, whose error can be tenfold too, and isn't in the spread.", "200 °C": {"log10_of_the_rate_per_s": {"ωB97M-V": -13.0, "PBE0-D3(BJ)": -11.8, "r²SCAN-D4": -10.1, "ωB97M(2)": -12.9, "CCSD(T)": -13.2}, "spread_across_methods_in_powers_of_ten": 3.1, "in_ωB97M-V": {"set_by": "the saddle", "ΔH_kJ_per_mol": 249, "log10_of_the_prefactor_of_exp(−ΔH/RT)_per_s": 14.5}}, "300 °C": {"log10_of_the_rate_per_s": {"ωB97M-V": -8.1, "PBE0-D3(BJ)": -7.1, "r²SCAN-D4": -5.7, "ωB97M(2)": -8.0, "CCSD(T)": -8.3}, "spread_across_methods_in_powers_of_ten": 2.6, "in_ωB97M-V": {"set_by": "the saddle", "ΔH_kJ_per_mol": 250, "log10_of_the_prefactor_of_exp(−ΔH/RT)_per_s": 14.6}}, "400 °C": {"log10_of_the_rate_per_s": {"ωB97M-V": -4.7, "PBE0-D3(BJ)": -3.8, "r²SCAN-D4": -2.7, "ωB97M(2)": -4.6, "CCSD(T)": -4.8}, "spread_across_methods_in_powers_of_ten": 2.2, "in_ωB97M-V": {"set_by": "the saddle", "ΔH_kJ_per_mol": 250, "log10_of_the_prefactor_of_exp(−ΔH/RT)_per_s": 14.7}}}, "species": [{"species": "In(OtBu)3", "name": "tris(tert-butoxo)indium", "formula": "C12H27InO3", "spin": "singlet", "starts_relaxed": {"by the learned potential": 48, "by DFT, until clearly higher": 1}, "in_PBE0-D3(BJ)": {"bonds_to_the_centre": [{"ligand": "OtBu", "count": 3, "distances_Å": {"In–O": 1.98}, "bond_order": 0.78, "relaxed_force_constant_N_per_m": 287, "ligand's_intrinsic_charge_e": -0.43}], "angles_degrees": {"O–In–O": [120]}, "centre's_charge_e": {"intrinsic": 1.28, "Bader": 1.81}, "dipole_moment_D": 0.01, "highest_filled_level_eV": -7.45, "orbital_gap_eV": 6.08, "zero_point_energy_kJ_per_mol": 986.5, "entropy_at_298_K_J_per_mol_K": 637, "strongest_harmonic_infrared_bands_[cm⁻¹,km/mol]": [[977, 414], [1215, 441], [1388, 125], [3107, 149], [3134, 240]], "atoms_Å": "In 0.000 0.000 0.000; C 0.188 1.139 -3.162; C 1.326 1.484 -2.210; C 2.648 1.540 -2.961; C 1.049 2.815 -1.521; O 1.476 0.457 -1.239; H -0.766 1.106 -2.625; H 0.369 0.166 -3.623; H 0.092 1.883 -3.955; H 3.462 1.764 -2.269; H 2.627 2.309 -3.736; H 2.853 0.577 -3.431; H 0.990 3.633 -2.243; H 0.094 2.780 -0.987; H 1.846 3.041 -0.810; C -3.227 -0.786 0.564; C -2.797 0.662 0.768; C -2.381 0.888 2.216; C -3.926 1.609 0.387; O -1.720 0.976 -0.104; H -4.095 -1.035 1.179; H -2.420 -1.469 0.846; H -3.487 -0.955 -0.483; H -1.573 0.202 2.494; H -3.211 0.711 2.902; H -2.036 1.915 2.350; H -4.807 1.440 1.009; H -4.203 1.460 -0.658; H -3.604 2.644 0.511; C 1.758 -2.869 0.137; C 1.471 -2.143 1.445; C 2.606 -1.182 1.774; C 1.278 -3.143 2.577; O 0.245 -1.431 1.346; H 2.665 -3.474 0.208; H 0.925 -3.527 -0.116; H 1.906 -2.152 -0.676; H 2.752 -0.467 0.958; H 3.550 -1.713 1.916; H 2.379 -0.634 2.690; H 2.178 -3.743 2.728; H 1.048 -2.618 3.505; H 0.448 -3.812 2.347"}}, {"species": "In(OH)(OtBu)2", "name": "bis(tert-butoxo)(hydroxo)indium", "formula": "C8H19InO3", "spin": "singlet", "starts_relaxed": {"by the learned potential": 40, "by DFT, until clearly higher": 1}, "in_PBE0-D3(BJ)": {"bonds_to_the_centre": [{"ligand": "OH", "count": 1, "distances_Å": {"In–O": 1.982}, "bond_order": 0.8, "relaxed_force_constant_N_per_m": 297, "ligand's_intrinsic_charge_e": -0.47}, {"ligand": "OtBu", "count": 2, "distances_Å": {"In–O": 1.977}, "bond_order": 0.77, "relaxed_force_constant_N_per_m": 291, "ligand's_intrinsic_charge_e": -0.43}], "angles_degrees": {"O–In–O": [118, 121, 122]}, "centre's_charge_e": {"intrinsic": 1.33, "Bader": 1.82}, "dipole_moment_D": 0.62, "highest_filled_level_eV": -7.52, "orbital_gap_eV": 5.93, "zero_point_energy_kJ_per_mol": 692.2, "entropy_at_298_K_J_per_mol_K": 549, "strongest_harmonic_infrared_bands_[cm⁻¹,km/mol]": [[826, 99], [977, 245], [1215, 266], [3107, 100], [3135, 156]], "atoms_Å": "In 0.000 0.000 0.000; O 0.922 1.575 -0.773; H 0.307 2.220 -1.125; C 3.004 -1.417 -0.593; C 2.450 -1.474 0.825; C 2.938 -0.277 1.631; C 2.860 -2.773 1.503; O 1.028 -1.491 0.792; H 4.095 -1.465 -0.597; H 2.716 -0.481 -1.083; H 2.620 -2.255 -1.178; H 2.508 -0.301 2.634; H 2.651 0.660 1.143; H 4.026 -0.276 1.723; H 2.439 -2.820 2.509; H 3.947 -2.851 1.575; H 2.486 -3.626 0.935; C -2.411 -1.267 1.965; C -2.707 -1.115 0.478; C -2.342 -2.395 -0.263; C -4.175 -0.776 0.261; O -1.975 -0.019 -0.054; H -2.635 -0.335 2.488; H -3.008 -2.065 2.411; H -1.357 -1.519 2.124; H -2.517 -2.271 -1.333; H -2.936 -3.242 0.087; H -1.288 -2.646 -0.102; H -4.374 -0.644 -0.803; H -4.821 -1.568 0.642; H -4.423 0.155 0.774"}}, {"species": "Me2C=CH2", "name": "isobutene", "formula": "C4H8", "smiles": "C=C(C)C", "spin": "singlet"}], "run_times": ["search over shapes, conformers and spins, with the learned potential OrbMol-v2, 3 runs (12 to 43 atoms): 18 to 438 s each on 4 vCPUs (AMD EPYC, Intel Xeon).", "PBE0-D3(BJ) relaxations and vibrations, in the DFT code, 2 runs (31 to 43 atoms): 260 to 503 s each on 16 vCPUs (AMD EPYC).", "single points in four functionals, with PBE0's charges and bond orders, in the DFT code, 3 runs (31 to 43 atoms): 181 to 350 s each on 16 vCPUs (AMD EPYC).", "PBE0-D3(BJ) relaxations and vibrations, in the DFT code (12 atoms): 16 s on 4 vCPUs (AMD EPYC).", "single points in four functionals, with PBE0's charges and bond orders, in the DFT code (12 atoms): 53 s on 4 vCPUs (AMD EPYC).", "PBE0 single points without and with spin–orbit coupling, in the DFT code, 2 runs (43 atoms): 34 to 52 s each on 16 vCPUs (AMD EPYC).", "CCSD(T) in a triple-zeta basis, and MP2 in a quadruple-zeta one, in the DFT code, 3 runs (31 to 43 atoms): 68 to 187 s each on one H200.", "PBE0 single points without and with spin–orbit coupling, in the DFT code (31 atoms): 52 s on 8 vCPUs (AMD EPYC).", "PBE0 single points without and with spin–orbit coupling, in the DFT code (12 atoms): 4 s on 4 vCPUs (AMD EPYC).", "CCSD(T) in a triple-zeta basis, and MP2 in a quadruple-zeta one, in the DFT code (12 atoms): 16 s on 8 vCPUs (AMD EPYC).", "search for the saddle point, with the learned potential OrbMol-v2 (43 atoms): 1,877 s on 4 vCPUs (AMD EPYC).", "PBE0-D3(BJ) saddle search and vibrations, in the DFT code (43 atoms): 1,513 s on 16 vCPUs (AMD EPYC)."]}